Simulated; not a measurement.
{"formula": "Al4TiO8", "space_group": "C2/m", "property": "Seebeck coefficient against doping and temperature", "of": {"carriers": "electrons"}, "method": {"name": "Boltzmann equation at a constant relaxation time, on HSE06's bands with spin–orbit coupling, as our own script fitted them to its levels and r²SCAN's", "program": "The DFT code and BoltzTraP2 26.3.1"}, "notes": ["BoltzTraP2 interpolated the bands from 293 k-points that symmetry leaves distinct, and misses further points near the edges by about 1 meV.", "Each mass is that of one parabolic band with as many electrons and the same conductivity or Seebeck coefficient.", "While one sign of carrier conducts, the coefficient depends on how the relaxation time changes with energy, and not on its length. The second set of values has scattering in proportion to the density of states, which in doped crystals missed measurements by more, nearly always falling short, and sometimes had the wrong sign.", "The highest power factor is sought among the dopings of 10¹⁷ to 10²¹ per cm³ that give the coefficient the carriers' own sign, and leave the Fermi level within 0.5 eV of the gap.", "Doping only moves the Fermi level in the static crystal's bands, which is crude at 10²¹ per cm³. Phonon drag and polarons are left out, and whether the crystal can be so doped or so heated isn't calculated.", "The remaining notes are on the crystal's structure and ground state.", "The gap in r²SCAN is typically 20 to 30% too narrow, by our tests."], "caution": "Some of these results are doubtful; see the notes after them.", "values": {"net_doping_per_cm3": [1e+18, 1e+19, 1e+20, 1e+21], "seebeck_coefficient_microvolt_per_K": {"300 K": [-696, -497, -298, -94], "600 K": [-733, -534, -335, -128], "900 K": [-751, -552, -353, -146]}, "seebeck_coefficient_with_scattering_by_density_of_states_microvolt_per_K": {"300 K": [-712, -514, -319, -127], "600 K": [-766, -567, -368, -160], "900 K": [-782, -584, -384, -175]}, "seebeck_coefficient_by_axis_microvolt_per_K": {"best conducting": {"300 K": [-698, -499, -300, -95], "600 K": [-734, -536, -336, -128], "900 K": [-752, -553, -354, -147]}, "second": {"300 K": [-622, -423, -222, 1], "600 K": [-653, -455, -254, -34], "900 K": [-671, -472, -272, -55]}, "third": {"300 K": [-611, -412, -213, -1], "600 K": [-651, -452, -252, -37], "900 K": [-672, -473, -273, -60]}}, "conductivity_over_relaxation_time_1e18_per_ohm_m_s": {"300 K": [0.014, 0.14, 1.4, 13], "600 K": [0.013, 0.13, 1.3, 12], "900 K": [0.012, 0.12, 1.2, 12]}, "conductivity_over_relaxation_time_by_axis_1e18_per_ohm_m_s": {"best conducting": {"300 K": [0.04, 0.4, 4.0, 39], "600 K": [0.038, 0.38, 3.8, 37], "900 K": [0.037, 0.37, 3.6, 35]}, "second": {"300 K": [0.00085, 0.0084, 0.078, 0.33], "600 K": [0.00043, 0.0043, 0.041, 0.22], "900 K": [0.00028, 0.0028, 0.027, 0.17]}, "third": {"300 K": [0.00015, 0.0015, 0.014, 0.055], "600 K": [7.5e-05, 0.00074, 0.007, 0.038], "900 K": [4.9e-05, 0.00048, 0.0046, 0.029]}}, "fermi_level_above_the_conduction_band_bottom_eV": {"300 K": [-0.15, -0.09, -0.03, 0.06], "600 K": [-0.35, -0.23, -0.1, 0.05], "900 K": [-0.54, -0.37, -0.18, 0.03]}, "conductivity_mass_in_electron_masses": {"300 K": [2.1, 2.1, 2.1, 2.2], "600 K": [2.2, 2.2, 2.2, 2.3], "900 K": [2.3, 2.3, 2.3, 2.4]}, "seebeck_mass_in_electron_masses": {"300 K": [4.8, 4.8, 4.7, 3.3], "600 K": [3.2, 3.2, 3.1, 2.4], "900 K": [2.4, 2.4, 2.4, 2.0]}, "highest_power_factor_over_relaxation_time_1e10_W_per_m_K2_s": {"300 K": 17, "600 K": 23, "900 K": 27}, "doping_at_that_power_factor_per_cm3": {"300 K": 4e+20, "600 K": 5e+20, "900 K": 6e+20}, "seebeck_coefficient_at_that_power_factor_microvolt_per_K": {"300 K": -181, "600 K": -185, "900 K": -189}, "gap_of_these_bands_eV": 4.18}, "structure": {"cell": {"a": 11.724, "b": 2.935, "c": 9.248, "beta": 123.82}, "sites": [["Al", "4i", 0.238, 0, 0.6323], ["Al", "4i", 0.4631, 0, 0.2892], ["Ti", "2a", 0, 0, 0], ["O", "4i", 0.1047, 0, 0.6846], ["O", "4i", 0.1702, 0, 0.2259], ["O", "4i", 0.3564, 0, 0.5435], ["O", "4i", 0.439, 0, 0.0834]], "relaxed_in": "r²SCAN", "starting_structure": "a calculated one, made by putting other elements into a structure from the Materials Project or the Crystallography Open Database and relaxing it with the learned potential PET-OMat"}, "ground_state": {"method": "r²SCAN", "program": "dft", "energy_above_hull_meV_per_atom": 21, "magnetic_order": "none"}, "notes_on_the_results": {"notes": ["The bands are r²SCAN's, corrected by a fit to HSE06's own levels at 55 k-points. Near the edges the fit misses a point that is left out of it by about 3 meV, on average.", "The bands have a gap of 4.18 eV, against a gap of 2.91 eV in r²SCAN with spin–orbit coupling.", "Within 0.3 eV of their bottom, the conduction bands have minima at the zone-boundary point k = (1, 0, 0) (one valley). Here k is in the reciprocal axes of the conventional cell. Valleys with a barrier of under 15 meV between them count as one.", "The values without an axis are for grains of all orientations side by side. In so low a symmetry the axes are the conductivity's principal ones, which are found anew at each doping and temperature. It can conduct under 5% as well along the second and along the third as it does at best, so the coefficient there is of little use."], "on_the_method": {"known_error": "In our only tests with gaps over 1 eV in r²SCAN, on three oxides and TiCoSb, whose gaps reach 2.2 eV, it fell short of all 14 measured coefficients, typically by a third."}}, "run_times": {"this_property": ["r²SCAN+SOC single point with band energies, 5 runs (13 atoms, 80 k-points): from 8 s (bands at 18 k-points) to 21 s (bands at 185 k-points) on 16 vCPUs (AMD EPYC), summing to 71 s.", "Gaussian-process model of a hybrid's correction to the bands, 3 runs: 1 s each on 4 vCPUs (Intel Xeon), summing to 3 s.", "HSE06+SOC single point with band energies, 2 runs (13 atoms, 48 k-points, light settings): 51 s (bands at 17 k-points) and 70 s (bands at 21 k-points) on 16 vCPUs (AMD EPYC).", "BoltzTraP2, band interpolation and Boltzmann transport (13 atoms, 9 bands, 293 irreducible k-points): 6 s on 4 vCPUs (Intel Xeon).", "BoltzTraP2, band interpolation and search for valleys (13 atoms, 9 bands, 293 irreducible k-points): 4 s on 4 vCPUs (Intel Xeon).", "Together these used 52 vCPU-minutes."]}}